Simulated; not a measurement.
{"formula": "Zr3AlC2", "space_group": "P6_3/mmc", "property": "vacancy", "of": {"defect": "Zr vacancy", "site": ["Zr", "4f", "1/3", "2/3", 0.1304], "ends_as": "Al on Zr's site beside a vacancy of Al", "charge": 0}, "method": {"name": "r²SCAN supercell, relaxed in a fixed cell", "program": "dft", "known_error": "In 25 pure metals the vacancy's energy was 0.3 eV from the measured one on average and up to 1.1 eV off; no alloy or metallic compound was checked, and of magnetic compounds only two oxides, whose O vacancies were 0.3 and 0.9 eV too high."}, "notes": ["It is in a supercell of 108 atoms that repeats every 10.0 Å.", "In the compound the chemical potential of Zr is at most its element's, and wherever it is lower, the vacancy costs less by as much.", "An element's sites are numbered in the order in which the structure lists them."], "caution": "Some of these results are doubtful; see the notes after them.", "values": {"formation_energy_with_its_atom_put_in_its_element_eV": 4.12, "the_same_with_no_atom_moved_eV": 6.42, "element_as": "ω-Zr (space group P6/mmm, lower in r²SCAN than its usual form)", "change_of_net_moment_muB": null}, "structure": {"cell": {"a": 3.335, "c": 19.938}, "sites": [["Zr", "2a", 0, 0, 0], ["Zr", "4f", "1/3", "2/3", 0.1304], ["Al", "2b", 0, 0, 0.25], ["C", "4f", "1/3", "2/3", 0.5709]], "relaxed_in": "r²SCAN", "starting_structure": "a calculated one from the Open Quantum Materials Database"}, "ground_state": {"method": "r²SCAN", "program": "dft", "energy_above_hull_meV_per_atom": 18, "magnetic_order": "none"}, "notes_on_the_results": {"notes": ["Of the sites that DFT relaxed, the cheapest is Zr2.", "Relaxing moves the nearest atoms: 3 C by 0.03 Å inwards on average. One Al atom moves into the empty site and leaves its own, so the defect is an antisite beside a vacancy of Al. The distances that shorten by 0.4 Å or more, to under 3.6 Å, are 2 Al–Zr from 6.00 to 2.97 Å, 1 Al–Zr from 4.98 to 3.02 Å, 1 Al–C from 5.25 to 2.05 Å, 2 Al–C from 4.06 to 2.11 Å, 2 Al–Zr from 5.63 to 3.25 Å, 2 Al–Zr from 4.53 to 3.32 Å and 4 more, which may include new bonds.", "A learned potential (PET-OMat) gave DFT its first guesses, and found no other low minimum by pushing the atoms around this vacancy. Two further starting structures for DFT had two opposite C inside the vacancy as a dimer, which published calculations find lowest in rock-salt carbides of Ti, Zr, Hf and V, though not of Nb or Ta (Smirnova et al., arXiv:2310.04841). Those gave no lower form. The potential also relaxed nearby atoms of other elements into the empty site. Only its lowest result was a further starting structure for DFT, with one Al moved in from 3.1 Å away. That led to the lowest form. A form with the site still empty could persist behind a barrier, which wasn't calculated. Such a starting structure might lower another site too. Such a search can miss a still lower form. Also relaxed: Zr2 from its first guess, 1.40 eV higher (its largest move is Al's 0.84 Å and its shortest new contact is Al–Al at 2.72 Å); Zr1 from its first guess, 3.68 eV higher (its largest move is C's 0.14 Å); Zr1 from a starting structure with a dimer, 8.61 eV higher (its largest move is C's 2.51 Å and its shortest new contact is C–C at 1.55 Å). Part of that comparison is only on the relaxation's coarser k-points.", "It came out with a moment of 0.6 μB, which isn't settled, since r²SCAN gives false moments to some non-magnetic metals."]}, "run_times": {"this_property": ["The learned potential PET-OMat, relaxations of a supercell with a vacancy (107 atoms, 2 defect positions): 41 s on 16 vCPUs (Intel Xeon).", "r²SCAN relaxation in a fixed cell, 8 runs (18 k-points): from 54 s (107 atoms, 4 steps) to 4.5 min (107 atoms, spin-polarised, 6 steps) on 16 vCPUs, summing to 19 min.", "r²SCAN single point, 17 runs (107 atoms): from 42 s (18 k-points) to 11 min (18 k-points, spin-polarised) on 16 vCPUs, summing to 47 min.", "r²SCAN single point, 2 runs (12 atoms): 8 s (162 k-points) and 17 s (972 k-points) on 4 vCPUs (AMD EPYC).", "r²SCAN single point (107 atoms, 108 k-points, spin-polarised): 5.1 min on 32 vCPUs (Intel Xeon).", "Together these used 21 vCPU-hours.", "Its runs, timed or not, include those on the perfect crystal, but not any shared ones behind its element's energy.", "Besides those, the learned potential PET-OMat, relaxations with an atom of another element moved into the empty site: 12 min on 16 vCPUs (Intel Xeon), for 64 vacancies at once."]}}